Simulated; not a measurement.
{"formula": "CrO2", "space_group": "P4_2/mnm", "property": "relaxed structure and ground state", "method": {"name": "LDA", "program": "dft", "in_general": "The crystal is relaxed with density functional theory in a plane-wave PAW code, using LDA, the local density approximation, with spin. DFT starts from a learned potential's guess (PET-MAD or PET-OMat) where that lies near the starting structure, and from the starting structure too where the guess goes far. A few collinear magnetic orders are tried wherever a moment survives, and the relaxation keeps the starting symmetry unless such an order lowers it. All this is at 0 K, for perfectly ordered crystals, without zero-point energy, spin–orbit coupling, a Hubbard U or long-range dispersion forces.", "caveats": ["The ground state's runs didn't search the filling of the open d or f shell, so a state of lower energy, perhaps with a gap, may have been missed.", "Its PAW files were made for PBE, and in tests two programs' LDA formation energies typically differed by 0.01 eV per atom, and by 0.02 in oxides."]}, "values": {"volume_Å3_per_atom": 9.02, "density_g_per_cm3": 5.16, "formation_energy_eV_per_atom": -2.2, "band_gap_eV": 0.0, "magnetic_order": "ferromagnetic", "net_spin_moment_μB_per_formula_unit": 2.0, "largest_atomic_spin_moment_μB": 1.64}, "structure": {"cell": {"a": 4.352, "c": 2.856}, "sites": [["Cr", "2a", 0, 0, 0], ["O", "4f", 0.303, 0.303, 0]], "relaxed_in": "LDA", "starting_structure": "a measured one from the Crystallography Open Database", "before_relaxation": {"space_group": "P4_2/mnm", "cell": {"a": 4.421, "c": 2.917}, "sites": [["Cr", "2a", 0, 0, 0], ["O", "4f", 0.301, 0.301, 0]]}}, "measured": ["Measured at an unlisted temperature: a = 4.421 Å and c = 2.917 Å (Baur and Khan, Acta Crystallographica B, 1971; COD 9007540). The relaxed volume is 5.1% smaller. In the measured cell, the relaxed fractional coordinates put every atom within 0.02 Å of its measured place."], "notes_on_the_results": {"notes": ["Relaxed CrO₂: space group P4_2/mnm, 6 atoms in the primitive cell, 9.02 Å³ per atom, 5.16 g/cm³", "Neighbours: Cr has 6 O at 1.87 Å [CrO₆ octahedron, angles 81 to 99°]. O has 3 Cr at 1.87 Å. The shortest Cr–Cr distance is 2.86 Å.", "Formation energy: −2.200 eV per atom, from bcc Cr (space group Im-3m) and O₂ molecules.", "Magnetism: ferromagnetic, with a net moment of 2.00 μB per formula unit (μ₀M = 0.862 T). The moments within atomic spheres, whose radii are about 0.4 of each atom's shortest bond and so grow with it, are Cr 1.64 μB.", "This is the lowest state found from 16 collinear starts. On the structure relaxed from parallel spins, rougher runs with fewer k-points give the states these energies in meV per Cr, by the share of Cr–Cr pairs that are opposed: parallel, 0; none at 2.86 Å, 1/4 at 3.39 Å and half at 4.35 Å, +10.4; none at 2.86 Å, half at 3.39 Å and half at 4.35 Å, +27; half at 2.86 Å, 1/4 at 3.39 Å and none at 4.35 Å, +39; all at 2.86 Å, half at 3.39 Å and half at 4.35 Å, +90. With each relaxed and with the full k-points, the best other state lies 8.3 meV per Cr higher. The best other state turns over less often than the simplest orders do, as with two layers up and two down, or unevenly, as with one spin in four. The lowest of those simplest orders lies at +38 meV per Cr with the full k-points. The list leaves out further states, from +76 up.", "Band gap (LDA): none, so it is a metal. Its electrons could fill whole bands, but these overlap the next by at least 1.38 eV. The density of states at the Fermi level, averaged over about 0.1 eV, is 0.29 per eV per atom. Its spin polarisation is 100%, in favour of the majority spin. It is a half-metal: the minority spin has a gap of 1.34 eV, with the Fermi level 1.15 eV above the gap's lower edge."]}, "run_times": {"this_calculation": ["LDA single point, 23 runs: from 1 s (6 atoms, 320 k-points, light settings) to 28 s (24 atoms, 100 k-points, spin-polarised, light settings) on 4 vCPUs, summing to 2.6 min.", "LDA single point, 3 runs (spin-polarised): from 12 s (12 atoms, 768 k-points) to 21 s (24 atoms, 384 k-points) on 16 vCPUs, summing to 46 s.", "LDA relaxation, 3 runs (6 atoms): from 7 s (686 k-points, 6 steps) to 18 s (648 k-points, 9 steps) on 4 vCPUs (AMD EPYC), summing to 39 s.", "LDA relaxation, 6 runs (spin-polarised): from 6 s (6 atoms, 1,536 k-points, 4 steps) to 1.9 min (24 atoms, 196 k-points, 9 steps) on 16 vCPUs, summing to 5.8 min.", "LDA single point with band energies, 2 runs (6 atoms, 1,536 k-points, spin-polarised): 10 s (bands at 14 k-points) and 15 s (bands at 354 k-points) on 4 vCPUs (AMD EPYC).", "Together these used 2.0 vCPU-hours."]}}